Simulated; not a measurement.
{"material": "P4/nmm InBi(102) on Pnma Ir₃Si₄(100)", "family": "joints between two conductors", "design": {"substrate": "Ir3Si4", "film": "InBi", "fit": 1}, "method": "One abrupt interface between two stoichiometric slabs in vacuum, at 0 K, with the film strained to the substrate. Indices are on the axes of each space group's standard setting. Each crystal was relaxed beforehand in r²SCAN+rVV10 in VASP. The learned potential PET-MAD ranked its faces and endings, and with D3 chose the arrangement, and but for magnetic metals and some other magnets set the film's thinning and inner displacements and each slab's far face, which DFT holds as they are. r²SCAN+rVV10 in our DFT code (PAW, 480 eV, dipole correction) relaxed up to 6 Å on each side of the interface, and the same atoms of each slab alone, for up to three pairs of endings. The values are those of the pair with the highest work of separation less the cost of its two cuts, which is the potential's less what the bare slabs gain in DFT.", "check_against_measurements": {"summary": "The works were compared with published values for 30 pairs. The 6 pairs of solid elements, whose values rest on estimated surface energies, were 0.27 J/m² off (root mean square), but the 24 of a metal on a carbide, nitride or boride, mostly measured as liquid drops and then raised by 28% (the median by which the solid metals' calculated surface energies exceed their liquids' measured surface tensions), were 1.3 J/m² too high on average, and their differences hardly beat predicting none (1.15 against 1.26 J/m²). The work functions of 41 faces, nearly all of elements, were 0.31 eV off, and 0.11 eV too low on average. Works between other compounds, and the distance, are unchecked. About a fifth of the library was added after this comparison: most of its magnets, ordered alloys and semimetals, every crystal of over 24 atoms, and those with Pr, Nd or a noble gas.", "properties": {"work of separation": {"bar": "missed, with an error in a change of 1.18 J/m², against a bar of 0.45 and 1.44 for predicting no change", "least_change_taken_as_resolved": "1.45 J/m²"}, "contact potential": {"bar": "missed, with an error in a change of 0.41 eV, against a bar of 0.30 and 0.82 for predicting no change", "least_change_taken_as_resolved": "0.45 eV"}}}, "warnings": ["Only those faces of Ir₃Si₄ that have small cells were tried, so it may have one of lower energy.", "Nothing tests how far the two crystals would react in time, or whether this interface could be grown. Other faces, endings or oxygen contents can give very different values."], "caution": "Some of these results are doubtful; see the notes after them.", "substrate": {"formula": "Ir3Si4", "space_group": "Pnma", "lattice_lengths_A": [18.859, 3.691, 5.79], "face": "(100)", "cells_in_the_ending": 1, "outer_planes_before_relaxing": "Si, Ir at 0.3 Å, Ir at 1.5 Å, Si at 1.9 Å", "on_the_relaxed_bare_face": "each element's outermost atom lies at a depth of 0.0 Å for Si and 0.5 Å for Ir", "bare_work_function_eV": 4.73}, "film": {"formula": "InBi", "space_group": "P4/nmm", "lattice_lengths_A": [4.867, 4.867, 5.165], "face": "(102)", "cells_in_the_ending": 1, "outer_planes_before_relaxing": "Bi, In at 0.5 Å, In at 1.7 Å, Bi₂ at 2.2 Å (the cut goes through a plane of Bi₂, and leaves it partly filled, with Bi)", "on_the_relaxed_bare_face": "each element's outermost atom lies at a depth of 0.0 Å for Bi and 0.6 Å for In", "note": "The lattice lengths are the unstrained crystal's, and the bare levels the strained film's.", "bare_work_function_eV": 4.18}, "fit": "2 cells of InBi(102) on 5 of Ir₃Si₄(100), with [010] along [02-1], in 106.9 Å² and 188 atoms; the film is strained by +3.9% and −4.2% in the plane and +0.7% along its normal", "values": {"work_of_separation_J_per_m2": 1.74, "shortest_distance_across_A": 2.74, "contact_potential_eV": -0.55}, "standard_errors": {"work_of_separation_J_per_m2": 0.05, "contact_potential_eV": 0.04, "shortest_distance_across_A": 0.05}, "definitions": {"work_of_separation_J_per_m2": "The energy to part the interface into two relaxed slabs, with the film still strained.", "shortest_distance_across_A": "The shortest distance between an atom of the substrate and one of the film.", "contact_potential_eV": "The film's work function less the substrate's, on the bare faces that join.", "standard_errors": "Rough allowances for tied endings, a field in a slab, charge in r²SCAN's bands or a semimetal's gap on the k-mesh. They aren't statistical, and leave out the method's own error."}, "search": ["the learned potential PET-MAD, with D3's dispersion, relaxed 48 placings of 3 pairs of endings, and has a work of separation of 1.90 J/m² for this one", "Ir₃Si₄ ends, before relaxing and in one cell of its face, in Si, Ir at 0.3 Å, Ir at 1.5 Å, Si at 1.9 Å", "InBi ends, before relaxing and in one cell of its face, in Bi, In at 0.5 Å, In at 1.7 Å, Bi₂ at 2.2 Å (the cut goes through a plane of Bi₂, and leaves it partly filled, with Bi)"], "other_endings": ["in the same DFT with Ir₃Si₄ ending in Si, Ir₂ at 1.0 Å, Si at 1.6 Å, Si at 2.6 Å, which ranks 0.04 J/m² behind: contact potential −0.64 eV and work of separation 1.83 J/m², with a bare work function of 4.81 eV for Ir₃Si₄ and In–Si nearest across (its joined cell's furthest atom, of Bi, moved 4.28 Å; less sure, for a rearranged joined cell)", "in the same DFT with Ir₃Si₄ ending in Si, Si at 1.0 Å, Ir₂ at 1.6 Å, Si at 2.6 Å, which ranks 0.49 J/m² behind: contact potential −0.34 eV and work of separation 1.24 J/m², with a bare work function of 4.51 eV for Ir₃Si₄ and In–Si nearest across (its joined cell's furthest atom, of Bi, moved 2.28 Å; less sure, for a rearranged joined cell)", "another pair of endings ties with the first, in this ranking or in the potential's alone, so its values could have come first"], "bonding": "shortest distance across 2.74 Å (In–Ir, the film's atom first); contacts within 1.17 times their covalent radii and 0.7 Å of both atoms' shortest: In–Ir 8.4 per nm² at 2.74–2.91 Å, Bi–Ir 9.4 per nm² at 2.83–3.08 Å, Bi–Si 2.8 per nm² at 2.84–3.00 Å, In–Si 1.9 per nm² at 2.85–2.94 Å", "structure": {"cell_A": [[-7.382, 5.79, 0.0], [-3.691, -11.58, 0.0], [0.0, 0.0, 46.08]], "symbols": "Si Si Ir Ir Si Si Ir Ir Si Si Si Ir Ir Si Si Si Ir Ir Si Si Ir Ir Si Si Si Ir Ir Si Si Si Ir Ir Si Si Ir Ir Si Si Si Ir Ir Si Si Si Ir Ir Si Si Ir Ir Si Si Si Ir Ir Si Si Si Ir Ir Si Si Ir Ir Si Si Si Ir Ir Si Si Si Ir Ir Si Si Ir Ir Si Si Si Ir Ir Si Si Si Ir Ir Si Si Ir Ir Si Si Si Ir Ir Si Si Si Ir Ir Si Si Ir Ir Si Si Si Ir Ir Si Si Si Ir Ir Si Si Ir Ir Si Si Si Ir Ir Si Si Si Ir Ir Si Si Ir Ir Si Si Si Ir Ir Si Bi In In Bi Bi In In Bi Bi In In Bi Bi In In Bi Bi In In Bi Bi In In Bi Bi In In Bi Bi In In Bi Bi In In Bi Bi In In Bi Bi In In Bi Bi In In Bi", "substrate_atoms": 140, "positions_from_the_learned_potential_A": [[-6.46, -5.34, 6.9], [-4.62, -2.33, 7.8], [-6.46, -3.59, 8.46], [-4.62, -0.05, 8.38], [-6.46, -1.3, 9.39], [-4.62, -4.15, 10.17], [-6.46, -2.88, 11.24], [-4.62, -0.62, 11.23], [-6.46, -5.15, 11.8], [-4.61, -2.45, 12.81], [-4.61, -5.64, 13.58], [-6.46, -4.03, 13.93], [-4.61, -1.76, 15.11], [-6.46, -0.15, 15.45], [-6.46, -3.34, 16.23], [-4.61, -0.65, 17.23], [-6.46, -5.17, 17.8], [-4.61, -2.89, 17.84], [-6.46, -1.64, 18.86], [-4.62, -4.54, 19.61], [-6.46, -5.8, 20.63], [-4.62, -2.26, 20.67], [-6.46, -3.54, 21.22], [-4.63, -0.43, 22.27], [-4.63, -3.03, 23.0], [-6.46, -4.58, 23.35], [-4.64, -1.16, 24.54], [-6.47, -2.63, 24.83], [-6.46, 0.45, 6.9], [-4.62, 3.46, 7.8], [-6.46, 2.2, 8.46], [-8.31, -5.84, 8.38], [-6.46, 4.49, 9.39], [-4.62, 1.64, 10.17], [-6.46, 2.91, 11.24], [-8.31, -6.41, 11.23], [-6.46, 0.64, 11.8], [-4.61, 3.34, 12.81], [-4.61, 0.15, 13.58], [-6.46, 1.76, 13.93], [-8.3, -7.55, 15.11], [-10.15, -5.94, 15.45], [-6.46, 2.45, 16.23], [-8.3, -6.44, 17.23], [-6.46, 0.62, 17.8], [-4.61, 2.9, 17.84], [-6.46, 4.15, 18.86], [-4.61, 1.25, 19.59], [-6.47, -0.0, 20.61], [-4.62, 3.53, 20.64], [-6.47, 2.26, 21.17], [-8.3, -6.23, 22.26], [-4.62, 2.7, 22.94], [-6.49, 1.17, 23.27], [-8.26, -7.01, 24.5], [-6.48, 3.19, 24.67], [-2.77, -5.34, 6.9], [-0.93, -2.33, 7.8], [-2.77, -3.59, 8.46], [-0.93, -0.05, 8.38], [-2.77, -1.3, 9.39], [-8.31, 1.64, 10.17], [-2.77, -2.88, 11.24], [-0.92, -0.62, 11.23], [-2.77, -5.15, 11.8], [-0.92, -2.45, 12.81], [-8.3, 0.15, 13.58], [-2.77, -4.03, 13.93], [-0.92, -1.76, 15.11], [-2.77, -0.15, 15.45], [-2.77, -3.34, 16.23], [-0.92, -0.65, 17.23], [-2.77, -5.17, 17.8], [-0.92, -2.89, 17.84], [-2.77, -1.64, 18.86], [-8.32, 1.24, 19.59], [-2.78, -5.8, 20.63], [-0.94, -2.26, 20.63], [-2.79, -3.55, 21.21], [-0.91, -0.42, 22.21], [-8.32, 2.74, 22.93], [-2.8, -4.56, 23.35], [-0.93, -1.16, 24.42], [-2.75, -2.59, 24.75], [-2.77, 0.45, 6.9], [-4.62, -8.12, 7.8], [-6.46, -9.38, 8.46], [-4.62, -5.84, 8.38], [-6.46, -7.09, 9.39], [-4.62, -9.94, 10.17], [-6.46, -8.67, 11.24], [-4.62, -6.41, 11.23], [-2.77, 0.64, 11.8], [-4.61, -8.24, 12.81], [-0.92, 0.15, 13.58], [-2.77, 1.76, 13.93], [-4.61, -7.55, 15.11], [-6.46, -5.94, 15.45], [-6.46, -9.13, 16.23], [-4.61, -6.44, 17.23], [-2.77, 0.62, 17.8], [-4.61, -8.68, 17.84], [-6.46, -7.43, 18.86], [-4.62, -10.33, 19.6], [-2.78, -0.01, 20.62], [-4.62, -8.05, 20.65], [-6.46, -9.33, 21.21], [-4.61, -6.23, 22.27], [-4.6, -8.84, 22.95], [-2.76, 1.18, 23.34], [-4.63, -6.97, 24.52], [-6.43, -8.47, 24.73], [-10.15, -5.34, 6.9], [-8.31, -2.33, 7.8], [-10.15, -3.59, 8.46], [-8.31, -0.05, 8.38], [-2.77, -7.09, 9.39], [-8.31, -4.15, 10.17], [-2.77, -8.67, 11.24], [-8.31, -0.62, 11.23], [-10.15, -5.15, 11.8], [-8.3, -2.45, 12.81], [-8.3, -5.64, 13.58], [-10.15, -4.03, 13.93], [-8.3, -1.76, 15.11], [-2.77, -5.94, 15.45], [-10.15, -3.34, 16.23], [-8.3, -0.65, 17.23], [-10.15, -5.17, 17.8], [-8.3, -2.89, 17.84], [-2.77, -7.43, 18.86], [-8.29, -4.54, 19.61], [-10.14, -5.8, 20.62], [-8.3, -2.25, 20.65], [-10.14, -3.53, 21.2], [-8.31, -0.42, 22.26], [-8.29, -3.03, 22.97], [-10.13, -4.55, 23.32], [-8.32, -1.18, 24.53], [-2.79, -8.39, 24.7], [-10.27, -4.81, 39.18], [-4.75, -5.4, 38.63], [-7.9, -5.58, 37.49], [-2.31, -6.1, 37.09], [-2.1, -2.37, 36.96], [-0.17, -0.06, 36.47], [-7.06, 2.71, 35.28], [-8.78, -6.5, 34.75], [-4.96, -5.67, 34.78], [-2.99, -3.34, 34.23], [-2.57, -6.42, 33.0], [-7.95, 1.72, 32.52], [-0.52, -0.42, 32.44], [-9.58, -3.86, 31.96], [-9.1, -6.89, 30.86], [-3.44, -7.34, 30.31], [-3.51, -4.48, 28.68], [-2.58, -1.19, 29.63], [-7.99, 1.45, 29.39], [-7.14, 4.12, 28.52], [-9.87, -4.09, 28.36], [-2.63, -5.32, 26.04], [-4.59, 3.31, 27.09], [-6.45, 0.74, 26.1], [-6.58, -7.71, 39.18], [-8.44, -2.5, 38.63], [-4.21, -8.48, 37.49], [-6.0, -3.2, 37.09], [-5.79, 0.52, 36.96], [-3.86, 2.84, 36.47], [-3.37, -0.19, 35.28], [-5.09, -9.39, 34.75], [-8.66, -2.77, 34.78], [-6.68, -0.45, 34.23], [-6.26, -3.53, 33.0], [-4.26, -1.18, 32.52], [-4.21, 2.47, 32.44], [-5.89, -6.75, 31.96], [-5.38, -9.81, 30.68], [-7.14, -4.56, 30.21], [-6.43, -1.11, 29.48], [-4.43, 1.4, 29.36], [-4.67, -2.11, 27.18], [-2.58, 0.38, 26.12], [-5.0, -8.21, 27.21], [-8.01, -2.18, 27.14], [-10.17, -5.51, 25.89], [-6.47, -5.3, 26.12]], "relaxed_positions_A": [[-6.46, -5.34, 6.9], [-4.62, -2.33, 7.8], [-6.46, -3.59, 8.46], [-4.62, -0.05, 8.38], [-6.46, -1.3, 9.39], [-4.62, -4.15, 10.17], [-6.46, -2.88, 11.24], [-4.62, -0.62, 11.23], [-6.46, -5.15, 11.8], [-4.61, -2.45, 12.81], [-4.61, -5.64, 13.58], [-6.46, -4.03, 13.93], [-4.61, -1.76, 15.11], [-6.46, -0.15, 15.45], [-6.46, -3.34, 16.23], [-4.61, -0.65, 17.23], [-6.46, -5.17, 17.8], [-4.61, -2.89, 17.84], [-6.46, -1.64, 18.86], [-4.61, -4.53, 19.63], [-6.45, -5.8, 20.64], [-4.61, -2.28, 20.68], [-6.45, -3.56, 21.27], [-4.62, -0.43, 22.27], [-4.62, -3.01, 23.04], [-6.45, -4.56, 23.4], [-4.63, -1.12, 24.54], [-6.47, -2.58, 24.85], [-6.46, 0.45, 6.9], [-4.62, 3.46, 7.8], [-6.46, 2.2, 8.46], [-8.31, -5.84, 8.38], [-6.46, 4.49, 9.39], [-4.62, 1.64, 10.17], [-6.46, 2.91, 11.24], [-8.31, -6.41, 11.23], [-6.46, 0.64, 11.8], [-4.61, 3.34, 12.81], [-4.61, 0.15, 13.58], [-6.46, 1.76, 13.93], [-8.3, -7.55, 15.11], [-10.15, -5.94, 15.45], [-6.46, 2.45, 16.23], [-8.3, -6.44, 17.23], [-6.46, 0.62, 17.8], [-4.61, 2.9, 17.84], [-6.46, 4.15, 18.86], [-4.61, 1.26, 19.62], [-6.45, -0.01, 20.61], [-4.6, 3.51, 20.66], [-6.46, 2.24, 21.23], [-8.29, -6.24, 22.26], [-4.63, 2.71, 23.0], [-6.49, 1.15, 23.31], [-8.27, -6.98, 24.49], [-6.47, 3.17, 24.75], [-2.77, -5.34, 6.9], [-0.93, -2.33, 7.8], [-2.77, -3.59, 8.46], [-0.93, -0.05, 8.38], [-2.77, -1.3, 9.39], [-8.31, 1.64, 10.17], [-2.77, -2.88, 11.24], [-0.92, -0.62, 11.23], [-2.77, -5.15, 11.8], [-0.92, -2.45, 12.81], [-8.3, 0.15, 13.58], [-2.77, -4.03, 13.93], [-0.92, -1.76, 15.11], [-2.77, -0.15, 15.45], [-2.77, -3.34, 16.23], [-0.92, -0.65, 17.23], [-2.77, -5.17, 17.8], [-0.92, -2.89, 17.84], [-2.77, -1.64, 18.86], [-8.31, 1.25, 19.62], [-2.77, -5.81, 20.65], [-0.93, -2.28, 20.64], [-2.77, -3.56, 21.26], [-0.9, -0.44, 22.22], [-8.3, 2.74, 22.97], [-2.78, -4.56, 23.4], [-0.9, -1.16, 24.43], [-2.74, -2.55, 24.76], [-2.77, 0.45, 6.9], [-4.62, -8.12, 7.8], [-6.46, -9.38, 8.46], [-4.62, -5.84, 8.38], [-6.46, -7.09, 9.39], [-4.62, -9.94, 10.17], [-6.46, -8.67, 11.24], [-4.62, -6.41, 11.23], [-2.77, 0.64, 11.8], [-4.61, -8.24, 12.81], [-0.92, 0.15, 13.58], [-2.77, 1.76, 13.93], [-4.61, -7.55, 15.11], [-6.46, -5.94, 15.45], [-6.46, -9.13, 16.23], [-4.61, -6.44, 17.23], [-2.77, 0.62, 17.8], [-4.61, -8.68, 17.84], [-6.46, -7.43, 18.86], [-4.62, -10.33, 19.62], [-2.77, -0.02, 20.63], [-4.62, -8.07, 20.67], [-6.46, -9.35, 21.26], [-4.61, -6.24, 22.28], [-4.6, -8.84, 22.99], [-2.75, 1.19, 23.38], [-4.6, -6.97, 24.52], [-6.44, -8.42, 24.75], [-10.15, -5.34, 6.9], [-8.31, -2.33, 7.8], [-10.15, -3.59, 8.46], [-8.31, -0.05, 8.38], [-2.77, -7.09, 9.39], [-8.31, -4.15, 10.17], [-2.77, -8.67, 11.24], [-8.31, -0.62, 11.23], [-10.15, -5.15, 11.8], [-8.3, -2.45, 12.81], [-8.3, -5.64, 13.58], [-10.15, -4.03, 13.93], [-8.3, -1.76, 15.11], [-2.77, -5.94, 15.45], [-10.15, -3.34, 16.23], [-8.3, -0.65, 17.23], [-10.15, -5.17, 17.8], [-8.3, -2.89, 17.84], [-2.77, -7.43, 18.86], [-8.29, -4.53, 19.62], [-10.14, -5.8, 20.62], [-8.29, -2.27, 20.66], [-10.14, -3.54, 21.22], [-8.3, -0.44, 22.26], [-8.29, -3.03, 23.0], [-10.14, -4.57, 23.33], [-8.35, -1.16, 24.52], [-2.77, -8.42, 24.75], [-10.19, -4.71, 39.26], [-4.67, -5.29, 38.71], [-7.83, -5.47, 37.57], [-2.23, -5.99, 37.17], [-2.02, -2.27, 37.04], [-0.1, 0.05, 36.54], [-6.98, 2.81, 35.36], [-8.71, -6.39, 34.83], [-4.89, -5.56, 34.85], [-2.91, -3.24, 34.3], [-2.5, -6.31, 33.08], [-7.88, 1.83, 32.6], [-0.44, -0.31, 32.51], [-9.51, -3.75, 32.03], [-9.05, -6.82, 30.94], [-3.4, -7.26, 30.39], [-3.52, -4.45, 28.72], [-2.65, -0.97, 29.59], [-7.98, 1.5, 29.38], [-7.1, 4.2, 28.67], [-9.97, -3.99, 28.34], [-2.77, -5.39, 26.06], [-4.69, 3.28, 27.08], [-6.45, 0.67, 26.1], [-6.5, -7.6, 39.26], [-8.36, -2.4, 38.71], [-4.14, -8.37, 37.57], [-5.92, -3.1, 37.17], [-5.71, 0.63, 37.04], [-3.79, 2.94, 36.54], [-3.29, -0.08, 35.36], [-5.02, -9.29, 34.83], [-8.58, -2.67, 34.85], [-6.6, -0.34, 34.3], [-6.19, -3.42, 33.08], [-4.19, -1.07, 32.6], [-4.13, 2.58, 32.51], [-5.82, -6.65, 32.03], [-5.33, -9.73, 30.69], [-7.14, -4.54, 30.28], [-6.47, -1.08, 29.5], [-4.6, 1.54, 29.55], [-4.64, -2.09, 27.21], [-2.52, 0.39, 26.16], [-5.11, -8.12, 27.27], [-8.06, -2.12, 27.16], [-10.15, -5.47, 25.92], [-6.54, -5.27, 26.18]], "largest_force_eV_per_A": 0.05}, "notes_on_the_results": {"warnings": ["The joined cell has rearranged, moving an atom of In in InBi by 3.6 Å, and another search could end elsewhere.", "The calculated cell of InBi differs in shape from its measured one by over 5%, so the fit and the strains may not be the real crystal's."]}, "run_times": ["structure search with the learned potential PET-MAD and D3 (188 atoms): 581 s on 16 vCPUs (Intel Xeon).", "r²SCAN+rVV10 relaxation of a slab in our DFT code, 7 runs (48 to 188 atoms): 73 to 965 s each on 16 vCPUs (AMD EPYC, Intel Xeon).", "r²SCAN+rVV10 single point of a slab in our DFT code, 3 runs (188 atoms): 360 to 441 s each on 60 vCPUs (Intel Xeon).", "r²SCAN+rVV10 single point of a slab in our DFT code, 4 runs (48 to 140 atoms): 82 to 277 s each on 16 vCPUs (AMD EPYC, Intel Xeon)."]}